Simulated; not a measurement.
{"formula": "Sr2Fe2As2N", "space_group": "C2/m", "property": "magnetic ground state among collinear orders", "method": {"name": "r²SCAN", "program": "dft", "known_error": "On insulators without a U in our tests, it told rightly whether a magnet has a net moment or is an antiferromagnet in 124 of 135, missed measured ordered moments by 0.4 μB on average, and gave an order to 9 of 22 that really have none. Its competing phases and elements may have used any of our builds. Put on one zero, their energies agreed within 0.13 meV per atom in nine of ten, but about one magnetic run in fifty ended in another state."}, "notes": ["The moments are spins alone, and a site's is that within a sphere whose radius is about 0.4 of its atom's shortest bond.", "r²SCAN's large moments can open a gap in a chalcogenide or pnictide of Fe, Co or Ni that is really a metal, as FeSe is, though a real gap may also be over twice as wide."], "caution": "Some of these results are doubtful; see the notes after them.", "structure": {"cell": {"a": 11.432, "b": 3.969, "c": 7.228, "beta": 122.27}, "sites": [["Sr", "4i", 0.4489, 0, 0.7056], ["Fe", "4i", 0.1798, 0, 0.066], ["As", "4i", 0.1875, 0, 0.7301], ["N", "2a", 0, 0, 0]], "relaxed_in": "r²SCAN", "starting_structure": "a calculated one from the Alexandria database"}, "values": {"magnetic_order": "antiferromagnetic", "kind_of_order_is_decided_in_this_method": true, "net_moment_μB_per_formula_unit": 0.0, "site_moments_μB": {"Fe": [2.74, -2.74]}, "list_of_orders": [{"order": "the ground state's order (spins opposed in half of the Fe–Fe pairs at 2.91 Å, all at 3.87 Å, all at 6.72 Å and all at 7.06 Å)", "energy_meV_per_magnetic_atom": -428}, {"order": "spins opposed in half of the Fe–Fe pairs at 2.91 Å, all at 3.87 Å, all at 6.72 Å and none at 7.06 Å", "energy_meV_per_magnetic_atom": -423}, {"order": "spins opposed in half of the Fe–Fe pairs at 2.91 Å, all at 3.87 Å, none at 6.72 Å and all at 7.06 Å", "energy_meV_per_magnetic_atom": -416}, {"order": "spins opposed in half of the Fe–Fe pairs at 2.91 Å, all at 3.87 Å, none at 6.72 Å and none at 7.06 Å", "energy_meV_per_magnetic_atom": -410}, {"order": "parallel spins", "energy_meV_per_magnetic_atom": 0}]}, "ground_state": {"method": "r²SCAN", "program": "dft", "energy_above_hull_meV_per_atom": 0}, "notes_on_the_results": {"notes": ["By their coarse meshes of k-points, the list's energies can be several meV off.", "Spins are opposed in half of the Fe–Fe pairs at 3.01 Å and in all at 3.69 Å. The pairs that N bridges at over 140° are Fe–N–Fe at 3.69 Å (180°), all opposed.", "This is the lowest state found from 15 collinear starts. The list's distances and energies, per Fe, are from rougher runs with fewer k-points, on the structure relaxed from parallel spins. With the two compared states relaxed and with the full k-points, this state lies 492 meV per Fe below parallel spins. The list leaves out further states, from −261 up. In the list, the state at 0 is a metal.", "In its magnetic order, a distortion shifts atoms by up to 0.02 Å, which is averaged out in the structure that is given."]}}